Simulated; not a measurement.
{"formula": "W5Mo7", "space_group": "P2/m", "property": "electric field gradients and quadrupole couplings", "method": {"name": "r²SCAN", "program": "dft", "known_error": "In our tests on 74 crystals, 83 quadrupole couplings of various elements lay typically 10% from the measured ones, and within 25% four times in five, though small ones can be far off."}, "notes": ["Spin–orbit coupling is left out, which can move the gradients at and beside W. In our tests it moved some heavy elements' by next to nothing, and Bi's in Bi₂Se₃ by over half."], "caution": "Some of these results are doubtful; see the notes after them.", "structure": {"cell": {"a": 5.473, "b": 4.467, "c": 7.734, "beta": 90.01}, "sites": [["W", "1a", 0, 0, 0], ["W", "1d", 0.5, 0, 0], ["W", "1f", 0, 0.5, 0.5], ["W", "2n", 0.168, 0.5, 0.8335], ["Mo", "1h", 0.5, 0.5, 0.5], ["Mo", "2m", 0.1663, 0, 0.3333], ["Mo", "2m", 0.333, 0, 0.6662], ["Mo", "2n", 0.3327, 0.5, 0.1671]], "relaxed_in": "r²SCAN", "starting_structure": "a calculated one from the Alexandria database"}, "values": {"sites": null}, "ground_state": {"method": "r²SCAN", "program": "dft", "energy_above_hull_meV_per_atom": 7, "magnetic_order": "none"}, "notes_on_the_results": {"notes": ["The gradients are for atoms at rest. Vzz is the tensor's principal value of largest size, in 10²¹ V/m², and η its asymmetry. C_Q is the size of eQVzz/h, for ⁹⁵Mo, which has spin 5/2 and Q = −22 mb (Stone, IAEA, INDC(NDS)-0833, 2021). A site's number counts its element's sites in the structure's order. None is given as a value, since a gradient at Mo didn't settle.", "At Mo1, Vzz = −1.10 along a (towards a neighbouring W) and η = 0.24, so ⁹⁵Mo has C_Q = 0.585 MHz and its highest NQR line at 0.174 MHz. A coarser mesh of k-points changes it by 12%.", "The gradient at Mo2 didn't settle, since its Vzz of about +0.36 changes by 0.12 on a coarser mesh of k-points.", "At Mo3, Vzz = +0.62 towards a neighbouring Mo and η = 0.23, so ⁹⁵Mo has C_Q = 0.331 MHz and its highest NQR line at 0.098 MHz. A coarser mesh of k-points changes it by 17%.", "At Mo4, Vzz = −0.73 along a (towards a neighbouring W) and η = 0.19, so ⁹⁵Mo has C_Q = 0.388 MHz and its highest NQR line at 0.116 MHz. A coarser mesh of k-points changes it by 17%.", "By Löwdin's projections, Mo1's d orbitals hold 5.24 electrons, and dxy + dx²−y² − (dxz + dyz)/2 − dz² is −0.02, with z along the axis of Vzz; Mo3's d orbitals hold 5.25 electrons, and dxy + dx²−y² − (dxz + dyz)/2 − dz² is +0.02, with z along the axis of Vzz; Mo4's d orbitals hold 5.28 electrons, and dxy + dx²−y² − (dxz + dyz)/2 − dz² is −0.01, with z along the axis of Vzz. These counts move charge from anions to cations, so they compare only between sites with like neighbours, and to about 0.03 electron. A positive imbalance makes Vzz more positive, but uneven p orbitals, which aren't counted, often outweigh it.", "Vzz at other sites: W1 +2.51, W2 −2.02, W3 −3.02, W4 +1.54. Vzz at W4 is unsure, since it changes much with the k-points.", "At another element's site that isn't called unsure, a coarser mesh of k-points may change the gradient by up to a quarter, or by 0.04 × 10²¹ V/m² where it is small."]}, "run_times": {"this_property": ["r²SCAN single point with electric field gradients, 2 runs (12 atoms): 15 s (480 k-points) and 22 s (960 k-points) on 16 vCPUs (AMD EPYC).", "r²SCAN single point (12 atoms, 480 k-points): 18 s on 16 vCPUs (AMD EPYC).", "Together these used 15 vCPU-minutes."]}}